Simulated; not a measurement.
{"molecule": "Ti(OiPr)4", "what": "How tetraisopropoxotitanium (TTIP) ionises, takes up an electron and breaks into ions, in the gas", "formula": "C12H28O4Ti", "ligands": {"OiPr": "isopropoxo"}, "about": "Each species is calculated as one molecule in vacuum, in its lowest form found. Molecules are chosen to fill series, and some have never been made.", "series": ["The ions of M(OiPr)4, in the gas", "The ions of TiX4, in the gas", "The ions of TiCl₄₋ₙ(OiPr)ₙ, in the gas", "The ions of Ti(OiPr)ₙ, in the gas", "Ions by the loss of OiPr from M(OiPr)4, in the gas", "Ions by the loss of X from TiX4, in the gas", "Ions by the loss of OiPr from Ti(OiPr)ₙ, in the gas"], "method": {"program": "PySCF 2.15.1, with density fitting. Our own code converges most of its orbitals, by direct minimisation, moves the atoms, and does some of its sums in a faster order.", "structures": "Relaxed in ωB97X-D3(BJ) and def2-TZVP (def2-SVP on C and H past 12 atoms), with core potentials beyond Kr, and with diffuse s and p functions for an anion. Differences of its forces gave the harmonic vibrations. Hirshfeld's charges and spins rest on spherical, spin-restricted Hartree–Fock atoms in their ground configurations, with fractional fillings.", "search": "A neutral's shapes, conformers and spins were searched with the learned potential OrbMol-v2, and then with DFT. Each ion was relaxed in its likely spins, first in def2-SVP, from the neutral's structure, from forms that the potential proposed and, with up to 8 atoms, from stretched and bent ones. It's the lowest form that any start reached, even if its bonds changed. Other isomers weren't searched for, and may lie lower.", "energies": "Differences of single points on those structures, with all electrons and scalar relativity (X2C), in x2c-TZVPPall with diffuse s, p and d functions (on H, x2c-TZVPall with a diffuse s). Each electronic state is the lowest found in ωB97X-D3(BJ), and the other methods start from it. Open shells are unrestricted, and so is a singlet where that was found to lower it. The main method is ωB97M-V, whose VV10 term is added after convergence, and B2GP-PLYP is a double hybrid. Each species has the spin that is lowest in ωB97M-V, unless all three other functionals put another lower. PBE0, and r²SCAN more so, tend to spread a hole or an extra electron too widely, which makes such ions too stable. An anion counts only if it holds its electron, in ωB97M-V and at its own structure, since the energy of one that doesn't depends on the basis.", "shared_terms": "Every method's value includes the same spin–orbit shift, from two-component X2C with Boettger's screening, in a split-valence basis, with 30% exact and 70% non-collinear Slater exchange, whose spin part is scaled where a transition metal's spin would otherwise change. In tests that scaling itself lowered a state by up to 0.14 eV (2% of an ionisation energy), and which states had it isn't recorded. The shift can also miss much of a degenerate level's lowering, which matters most in small radicals of heavy metals. Adiabatic values and thresholds are for 0 K, with the same unscaled zero-point energies. Vertical ones have none. An affinity is positive where the anion lies below the neutral.", "neutrals_whose_search_was_refined_in_PBE0-D3(BJ)_in_dft": ["Ti(OiPr)4", "Ti(OiPr)3", "OiPr"]}, "checks_against_measurements": ["On 24 measured vertical ionisation energies of transition metals' compounds (d⁰ and d¹⁰ halides and oxides, metallocenes and two carbonyls), ωB97M-V is off by a mean of 0.22 eV (2.3%), which passes the limit of 5% that was set beforehand, as do its trends. It had no case like this one, so this counts as unchecked.", "On 23 measured adiabatic ionisation energies of transition metals' compounds (small oxides, carbonyls, Cp compounds and three monofluorides), ωB97M-V is off by a mean of 0.22 eV (2.9%), which passes the limit of 5% that was set beforehand, as do its trends. It had no case like this one, so this counts as unchecked.", "On 36 measured adiabatic electron affinities of transition metals' compounds (mostly oxides and carbonyls, with only two halides), ωB97M-V is off by a mean of 0.20 eV (9.8%), which passes the limit of 12% that was set beforehand, as do its trends. It had no case like this one, so this counts as unchecked.", "On 14 measured vertical detachment energies (two thirds of them of metal halides' closed-shell anions), ωB97M-V is off by a mean of 0.13 eV (2.7%), but that is too few to judge. It gave no value for 1 more. Its mean signed error is -2.0%, and its largest is 0.22 eV. Its differences between related molecules are 17% off, and 5 of the 5 that are clearly not zero have the right sign. The other methods' mean errors are PBE0-D3(BJ) 11.1% on 14, r²SCAN-D4 15.0% on 14, B2GP-PLYP-D3(BJ) 5.4% on 14, CCSD(T) 1.2% on 14.", "On 16 measured thresholds of dissociative ionisation (of halomethanes, three hydrides and three carbonyls), ωB97M-V is off by a mean of 0.25 eV (2.1%), which passes the limit of 3% that was set beforehand, as do its trends. It had no case like this one, so this counts as unchecked.", "Vertical affinities and the other thresholds have no check of their own."], "check_of_the_search": "120 of these molecules, of up to 25 atoms, were drawn at random and calculated again from other starts, with twice the search. Of 63 main-group ones, 59 kept their ionisation energies and adiabatic affinity within 0.05 eV (about 0.5% of an ionisation energy), and in 1 a value changed by over 0.2 eV or only one search found the ion. Of 57 with a transition metal, 54 kept their ionisation energies and adiabatic affinity within 0.05 eV (about 0.5% of an ionisation energy), and in none a value changed by over 0.2 eV or only one search found the ion.", "check_in_a_second_code": "Psi4 1.11 repeated ωB97M-V's single points for 56 small molecules drawn at random, from its own first guess and with no search for the electronic state. Of 99 adiabatic ionisation energies and affinities, 88 agree within 0.02 eV (about 0.2% of an ionisation energy, or 1% of an affinity), and 9 differ by over 0.1 eV. In 8 of those Psi4's total energies are the higher, as they would be if it stopped in a higher state. The median difference is 0.3 meV. ", "doubts": ["For 53 smaller compounds of Ti(IV), ωB97M-V's adiabatic affinities were a median 0.24 eV (14%) above CCSD(T)'s, its covalent bond energies 0.31 eV (8%) below, and its thresholds of attachment 0.37 eV (15%) below. The double hybrid's medians were within about 0.1 eV."], "ionisation": {"vertical_ionisation_energy": {"eV": {"ωB97M-V": 9.2, "PBE0-D3(BJ)": 8.71, "r²SCAN-D4": 8.3, "B2GP-PLYP-D3(BJ)": 9.16}, "agreement": "They agree on its sign, and span 0.90 eV (10% of ωB97M-V's).", "of_which_eV": {"spin–orbit": 0.0}}, "adiabatic_ionisation_energy": {"eV": {"ωB97M-V": 8.49, "PBE0-D3(BJ)": 8.29, "r²SCAN-D4": 8.15, "B2GP-PLYP-D3(BJ)": 8.46}, "agreement": "They agree on its sign, and span 0.34 eV (4% of ωB97M-V's).", "of_which_eV": {"zero-point": -0.04, "spin–orbit": 0.0}}, "the_ion's_relaxation_from_the_neutral's_structure_in_ωB97M-V_eV": -0.67, "the_orbital_that_is_emptied_in_ωB97M-V": {"percent_on": {"O 2p": 76, "C 2p": 16, "H 1s": 5}, "rms_radius_Å": 2.1, "without_that_electron_it_is_a": "doublet"}}, "attachment": {"adiabatic_electron_affinity": {"eV": {"ωB97M-V": 0.6, "PBE0-D3(BJ)": 0.39, "r²SCAN-D4": 0.11, "B2GP-PLYP-D3(BJ)": 0.24}, "agreement": "They agree on its sign, and span 0.49 eV (82% of ωB97M-V's).", "of_which_eV": {"zero-point": 0.13, "spin–orbit": 0.0}}, "anion's_vertical_detachment_energy": {"eV": {"ωB97M-V": 1.43, "PBE0-D3(BJ)": 1.2, "r²SCAN-D4": 0.77, "B2GP-PLYP-D3(BJ)": 1.0}, "agreement": "They agree on its sign, and span 0.66 eV (46% of ωB97M-V's).", "of_which_eV": {"spin–orbit": 0.0}}, "the_extra_electron's_orbital_in_the_relaxed_anion_in_ωB97M-V": {"percent_on": {"Ti 3d": 81, "O 2p": 8, "beyond the free atoms' filled and partly filled shells": 8}, "rms_radius_Å": 1.2, "without_that_electron_it_is_a": "singlet"}, "notes": ["At the neutral's structure, Ti(OiPr)4⁻ isn't bound in these calculations, so no vertical affinity is given."]}, "breaking": {"a_threshold_is": "The least energy that an electron has to bring, for two parts at rest in their lowest forms. An ion can appear later than that, since no barrier or rate of breaking is calculated, and attachment happens only at the molecule's resonances, which aren't calculated either. A negative threshold means that the step gives out energy. To break a bond into neutrals or an ion pair, an electron usually has to excite the molecule first, which can take several eV more than the energy given. Only the breaks that are listed were calculated, and another, such as one within a ligand or the loss of H2 or HX, may need less.", "breaks": [{"parts": [{"species": "Ti(OiPr)3", "name": "triisopropoxotitanium", "spins": {"Ti(OiPr)3": "doublet", "Ti(OiPr)3⁺": "singlet", "Ti(OiPr)3⁻": "singlet"}, "in_ωB97M-V_eV": {"adiabatic ionisation energy": 6.45, "adiabatic electron affinity": 0.16}}, {"species": "OiPr", "name": "isopropoxyl radical", "spins": {"OiPr": "doublet", "OiPr⁺": "singlet", "OiPr⁻": "singlet"}, "in_ωB97M-V_eV": {"adiabatic ionisation energy, to OiPr⁺ (rearranged)": 5.56, "adiabatic electron affinity": 1.72}, "notes": ["OiPr⁺ has 1 stretched or broken C–H bond (1.89 Å) and 1 new O–H contact at a bonding distance (0.98 Å).", "In the search's def2-SVP, the lowest form with the neutral's bonds is a triplet 4.2 eV higher, which may not be a minimum."]}], "thresholds": [{"bond dissociation energy at 0 K": "Ti(OiPr)4 → Ti(OiPr)3 + OiPr", "eV": {"ωB97M-V": 4.03, "PBE0-D3(BJ)": 4.0, "r²SCAN-D4": 4.2, "B2GP-PLYP-D3(BJ)": 4.36}, "agreement": "They agree on its sign, and span 0.36 eV (9% of ωB97M-V's).", "of_which_eV": {"zero-point": -0.15, "spin–orbit": 0.0}}, {"dissociative ionisation": "e⁻ + Ti(OiPr)4 → Ti(OiPr)3⁺ + OiPr + 2 e⁻", "eV": {"ωB97M-V": 10.47, "PBE0-D3(BJ)": 10.29, "r²SCAN-D4": 10.26, "B2GP-PLYP-D3(BJ)": 10.44}, "agreement": "They agree on its sign, and span 0.21 eV (2% of ωB97M-V's).", "of_which_eV": {"zero-point": -0.1, "spin–orbit": 0.0}, "dissociation_energy_of_Ti(OiPr)4⁺_into_these_in_ωB97M-V_eV": 1.98}, {"dissociative ionisation": "e⁻ + Ti(OiPr)4 → Ti(OiPr)3 + OiPr⁺ (rearranged) + 2 e⁻", "eV": {"ωB97M-V": 9.59, "PBE0-D3(BJ)": 9.65, "r²SCAN-D4": 9.88, "B2GP-PLYP-D3(BJ)": 9.95}, "agreement": "They agree on its sign, and span 0.36 eV (4% of ωB97M-V's).", "of_which_eV": {"zero-point": -0.1, "spin–orbit": 0.0}, "dissociation_energy_of_Ti(OiPr)4⁺_into_these_in_ωB97M-V_eV": 1.1}, {"dissociative attachment": "e⁻ + Ti(OiPr)4 → Ti(OiPr)3⁻ + OiPr", "eV": {"ωB97M-V": 3.87, "PBE0-D3(BJ)": 4.04, "r²SCAN-D4": 4.19, "B2GP-PLYP-D3(BJ)": 4.34}, "agreement": "They agree on its sign, and span 0.47 eV (12% of ωB97M-V's).", "of_which_eV": {"zero-point": -0.22, "spin–orbit": 0.0}, "dissociation_energy_of_Ti(OiPr)4⁻_into_these_in_ωB97M-V_eV": 4.47}, {"dissociative attachment": "e⁻ + Ti(OiPr)4 → Ti(OiPr)3 + OiPr⁻", "eV": {"ωB97M-V": 2.3, "PBE0-D3(BJ)": 2.37, "r²SCAN-D4": 2.53, "B2GP-PLYP-D3(BJ)": 2.58}, "agreement": "They agree on its sign, and span 0.28 eV (12% of ωB97M-V's).", "of_which_eV": {"zero-point": -0.2, "spin–orbit": 0.0}, "dissociation_energy_of_Ti(OiPr)4⁻_into_these_in_ωB97M-V_eV": 2.91}, {"ion pair": "e⁻ + Ti(OiPr)4 → Ti(OiPr)3⁺ + OiPr⁻ + e⁻", "eV": {"ωB97M-V": 8.75, "PBE0-D3(BJ)": 8.66, "r²SCAN-D4": 8.59, "B2GP-PLYP-D3(BJ)": 8.66}, "agreement": "They agree on its sign, and span 0.16 eV (2% of ωB97M-V's).", "of_which_eV": {"zero-point": -0.15, "spin–orbit": 0.0}}]}], "notes": ["In ωB97M-V the lowest dissociative ionisation here is e⁻ + Ti(OiPr)4 → Ti(OiPr)3 + OiPr⁺ (rearranged) + 2 e⁻, at 9.59 eV. It's the lowest in the other methods too.", "Of the thresholds given, the lowest whose ion keeps its own bonds is e⁻ + Ti(OiPr)4 → Ti(OiPr)3⁺ + OiPr + 2 e⁻, at 10.47 eV.", "In ωB97M-V the lowest dissociative attachment here is e⁻ + Ti(OiPr)4 → Ti(OiPr)3 + OiPr⁻, at 2.30 eV. It's the lowest in the other methods too."]}, "structures": [{"species": "Ti(OiPr)4", "spin": "singlet", "in_ωB97X-D3(BJ)": {"parts": [{"part": "Ti", "count": 1, "Hirshfeld_charge_e": 0.6}, {"part": "OiPr", "count": 3, "distances_Å": {"Ti–O": 1.792}, "Hirshfeld_charge_e": -0.15}, {"part": "OiPr", "count": 1, "distances_Å": {"Ti–O": 1.804}, "Hirshfeld_charge_e": -0.16}], "angles_degrees": {"O–Ti–O": [107, 108, 109, 110, 111]}, "zero_point_energy_eV": 10.783, "atoms_Å": "Ti 0.000 0.000 0.000; C -1.828 -2.991 0.678; C -2.475 -1.789 -0.001; C -2.735 -2.024 -1.486; O -1.666 -0.640 0.169; H -2.473 -3.880 0.597; H -1.656 -2.781 1.745; H -0.855 -3.216 0.213; H -3.438 -1.573 0.498; H -3.410 -2.882 -1.635; H -3.198 -1.136 -1.942; H -1.789 -2.232 -2.011; C -1.930 2.259 -1.841; C -0.596 1.793 -2.413; C -0.760 0.948 -3.672; O 0.120 1.053 -1.442; H -1.770 2.859 -0.932; H -2.554 1.392 -1.573; H -2.476 2.876 -2.574; H 0.020 2.679 -2.656; H -1.364 0.053 -3.451; H 0.222 0.621 -4.047; H -1.263 1.521 -4.467; C 3.081 -0.885 -1.627; C 2.054 -1.913 -1.165; C 1.245 -2.484 -2.326; O 1.184 -1.336 -0.208; H 3.785 -1.334 -2.346; H 2.573 -0.037 -2.113; H 3.655 -0.503 -0.771; H 2.580 -2.742 -0.656; H 0.696 -1.677 -2.837; H 1.903 -2.975 -3.060; H 0.518 -3.227 -1.963; C 0.658 3.362 1.282; C 1.250 2.048 1.782; C 2.640 1.786 1.208; O 0.376 0.979 1.468; H 0.590 3.350 0.182; H -0.352 3.508 1.694; H 1.285 4.217 1.583; H 1.321 2.084 2.885; H 3.348 2.571 1.517; H 2.600 1.773 0.106; H 3.021 0.814 1.555"}}, {"species": "Ti(OiPr)4⁺", "spin": "doublet", "⟨S²⟩_in_ωB97M-V": 0.76, "starts_relaxed": {"by the learned potential": 38, "by DFT": 3}, "in_ωB97X-D3(BJ)": {"parts": [{"part": "Ti", "count": 1, "Hirshfeld_charge_e": 0.65, "Hirshfeld_spin": 0.0}, {"part": "OiPr", "count": 2, "distances_Å": {"Ti–O": 1.739}, "Hirshfeld_charge_e": -0.01, "Hirshfeld_spin": 0.0}, {"part": "OiPr", "count": 1, "distances_Å": {"Ti–O": 1.754}, "Hirshfeld_charge_e": -0.03, "Hirshfeld_spin": 0.02}, {"part": "OiPr", "count": 1, "distances_Å": {"Ti–O": 2.054}, "Hirshfeld_charge_e": 0.41, "Hirshfeld_spin": 0.96}], "angles_degrees": {"O–Ti–O": [105, 107, 112, 113]}, "zero_point_energy_eV": 10.744, "atoms_Å": "Ti 0.000 0.000 0.000; C -1.878 -2.962 0.843; C -2.486 -1.811 0.056; C -2.764 -2.148 -1.401; O -1.596 -0.682 0.106; H -2.570 -3.818 0.860; H -1.680 -2.663 1.884; H -0.933 -3.289 0.382; H -3.415 -1.472 0.544; H -3.489 -2.973 -1.468; H -3.183 -1.279 -1.930; H -1.837 -2.462 -1.907; C -1.975 2.345 -1.856; C -0.595 1.896 -2.309; C -0.628 0.923 -3.479; O 0.089 1.266 -1.210; H -1.904 3.035 -1.000; H -2.585 1.477 -1.558; H -2.493 2.870 -2.673; H 0.019 2.773 -2.575; H -1.220 0.031 -3.217; H 0.389 0.609 -3.755; H -1.091 1.397 -4.357; C 3.141 -0.882 -1.671; C 2.189 -1.892 -1.051; C 1.421 -2.707 -2.081; O 1.242 -1.207 -0.214; H 3.883 -1.396 -2.300; H 2.588 -0.167 -2.301; H 3.685 -0.323 -0.895; H 2.741 -2.570 -0.379; H 0.844 -2.041 -2.745; H 2.117 -3.291 -2.702; H 0.729 -3.408 -1.591; C 0.571 3.238 1.838; C 1.331 1.868 2.076; C 2.590 1.752 1.236; O 0.365 0.943 1.788; H 0.327 3.335 0.771; H -0.335 3.293 2.453; H 1.283 4.020 2.142; H 1.517 1.834 3.168; H 3.309 2.528 1.535; H 2.364 1.881 0.165; H 3.057 0.769 1.391"}}, {"species": "Ti(OiPr)4⁻", "spin": "doublet", "⟨S²⟩_in_ωB97M-V": 0.75, "starts_relaxed": {"by the learned potential": 38, "by DFT": 3}, "in_ωB97X-D3(BJ)": {"parts": [{"part": "Ti", "count": 1, "Hirshfeld_charge_e": 0.49, "Hirshfeld_spin": 0.89}, {"part": "OiPr", "count": 2, "distances_Å": {"Ti–O": 1.903}, "Hirshfeld_charge_e": -0.36, "Hirshfeld_spin": 0.02}, {"part": "OiPr", "count": 1, "distances_Å": {"Ti–O": 1.926}, "Hirshfeld_charge_e": -0.4, "Hirshfeld_spin": 0.04}, {"part": "OiPr", "count": 1, "distances_Å": {"Ti–O": 1.94}, "Hirshfeld_charge_e": -0.37, "Hirshfeld_spin": 0.04}], "angles_degrees": {"O–Ti–O": [102, 107, 108, 109, 112, 117]}, "zero_point_energy_eV": 10.655, "atoms_Å": "Ti 0.000 0.000 0.000; C -3.039 -1.952 -0.264; C -2.042 -1.957 0.900; C -2.724 -2.341 2.216; O -1.429 -0.709 1.038; H -3.511 -2.941 -0.400; H -3.830 -1.205 -0.077; H -2.522 -1.674 -1.195; H -1.274 -2.731 0.680; H -1.985 -2.345 3.034; H -3.192 -3.340 2.157; H -3.502 -1.600 2.464; C 3.130 -2.593 -1.183; C 1.746 -1.962 -1.365; C 0.719 -2.994 -1.843; O 1.338 -1.376 -0.163; H 3.503 -3.042 -2.121; H 3.085 -3.378 -0.409; H 3.851 -1.830 -0.848; H 1.825 -1.192 -2.162; H 1.030 -3.474 -2.788; H 0.587 -3.776 -1.075; H -0.247 -2.494 -2.009; C 2.757 2.836 1.141; C 1.780 2.444 0.029; C 2.505 1.732 -1.120; O 0.752 1.662 0.557; H 3.227 1.929 1.557; H 3.552 3.507 0.770; H 2.216 3.344 1.956; H 1.346 3.385 -0.382; H 1.787 1.454 -1.907; H 2.970 0.804 -0.748; H 3.287 2.372 -1.564; C -2.310 0.530 -3.503; C -1.701 1.014 -2.184; C -1.240 2.473 -2.289; O -0.641 0.179 -1.822; H -1.544 0.561 -4.297; H -3.168 1.152 -3.814; H -2.650 -0.513 -3.403; H -2.505 0.976 -1.412; H -0.821 2.803 -1.326; H -2.072 3.147 -2.563; H -0.450 2.561 -3.054"}}], "run_times": ["ωB97X-D3(BJ) relaxations of a neutral species, with its vibrations, and its single points in four functionals and with spin–orbit coupling, and its ions at that structure, its Hartree–Fock orbitals and its dipole in small fields, in PySCF (45 atoms): 4,485 s on 32 vCPUs (AMD EPYC).", "search over the ions' shapes, conformers and spins, with the learned potential OrbMol-v2, 3 runs (11 to 45 atoms): 86 to 788 s each on 4 vCPUs (AMD EPYC).", "ωB97X-D3(BJ) relaxations of a cation, with its vibrations, and its single points in four functionals and with spin–orbit coupling, in PySCF (45 atoms): 7,588 s on 32 vCPUs (AMD EPYC).", "ωB97X-D3(BJ) relaxations of an anion, with its vibrations, and its single points in four functionals and with spin–orbit coupling, in PySCF (45 atoms): 9,704 s on 32 vCPUs (AMD EPYC).", "ωB97X-D3(BJ) relaxations of a neutral species, with its vibrations, and its single points in four functionals and with spin–orbit coupling, and its ions at that structure, its Hartree–Fock orbitals and its dipole in small fields, in PySCF (34 atoms): 6,468 s on 16 vCPUs (AMD EPYC).", "ωB97X-D3(BJ) relaxations of a cation, with its vibrations, and its single points in four functionals and with spin–orbit coupling, in PySCF (34 atoms): 3,432 s on 16 vCPUs (Intel Xeon).", "ωB97X-D3(BJ) relaxations of an anion, with its vibrations, and its single points in four functionals and with spin–orbit coupling, in PySCF (34 atoms): 7,318 s on 16 vCPUs (AMD EPYC).", "ωB97X-D3(BJ) relaxations of a neutral species, with its vibrations, and its single points in four functionals and with spin–orbit coupling, and its ions at that structure, its Hartree–Fock orbitals and its dipole in small fields, in PySCF (11 atoms): 657 s on 4 vCPUs (AMD EPYC).", "ωB97X-D3(BJ) relaxations of a cation, with its vibrations, and its single points in four functionals and with spin–orbit coupling, in PySCF (11 atoms): 291 s on 4 vCPUs (AMD EPYC).", "ωB97X-D3(BJ) relaxations of an anion, with its vibrations, and its single points in four functionals and with spin–orbit coupling, in PySCF (11 atoms): 451 s on 4 vCPUs (AMD EPYC)."]}